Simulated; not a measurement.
{"material": "amorphous SiO₂/largely crystalline HfO₂ with an oxide layer of 50% Rb and 50% Zr", "family": "dipole layers between amorphous silica and largely crystalline hafnia", "design": {"dopant": "Rb", "codopant": "Zr", "share": 50}, "added_cations_1e14_per_cm2": {"Rb": 3.63, "Zr": 3.63}, "method": "Learned potentials made this structure. NEP89 quenched the two films, and PET-MAD relaxed them, and then, with every mass set to 25 u, melted the middle of the stack at 5000 K, held it at 3200 K for 4.5 ps, cooled it to 1400 K in 9 ps and then to 100 K, and relaxed it. r²SCAN at 500 eV (PAW, Γ point, dipole correction) then relaxed it for up to 12 steps, towards 0.12 eV/Å. Atoms tagged 0 stayed where the potentials put them, and those tagged 2 moved as one body. The undoped stacks' and crystalline oxides' values were calculated beforehand in the DFT code, with the same PAW files. A threshold shift is the vacuum step of a blank, which is the same stack with a layer of HfO₂, less this stack's.", "check_against_measurements": "This method missed its check: for six elements, differences between mean shifts were 0.32 V off, where 0.25 was allowed and predicting no change gives 0.44. That supports a large change's direction, and not its size. The other quantities are unchecked. No measured shift was compared for Rb. No measured shift was compared for Zr.", "limits": "There is no silicon channel, gate metal or fixed charge, and the layer was put at the interface by hand. The potentials have no explicit long-range electrostatics. PET-MAD's energies favour large dipoles more than r²SCAN's do, so it probably exaggerates differences between layers. The slab's free faces can set its gap. The melt's height is fixed by an assumed volume for each oxide, which the added thickness mostly repeats.", "note": "This is one small glass. Its step scatters from glass to glass by 0.6 to 1.2 V, depending on the layer, so only the mean of many is a prediction. A state's shares are as the DFT code divides it among the atoms, and another division would give other shares.", "zero_of_the_shifts": "The blank only adds HfO₂ to HfO₂, which should shift nothing, yet its vacuum step lies 0.26 ± 0.05 V from that of the stack with no layer, for an unknown cause. So the zero of these shifts is unsure by about that much, and those from the blank were mostly more negative than the measured ones.", "threshold_shift_of_all_cells_V": {"mean": -1.13, "standard_error": 0.084, "cells": 127, "mean_from_the_stack_with_no_layer": -0.869}, "r2SCAN": {"vacuum_step_hafnia_less_silica_eV": -0.802, "slab_gap_eV": 4.213, "highest_filled_state_shares": {"O": 0.95, "Si": 0.02, "Hf": 0.01, "Zr": 0.01, "Rb": 0.0}, "lowest_empty_state_shares": {"O": 0.4, "Si": 0.0, "Hf": 0.6, "Zr": 0.0, "Rb": 0.0}, "threshold_shift_V": 0.255, "largest_force_left_eV_per_angstrom": 1.002, "dopants": {"Rb": {"effective_coordination_number": 7.27, "oxygen_bond_angstrom": 3.031, "share_of_its_oxygens_on_Si": 0.54, "share_of_its_oxygens_on_Hf": 0.5}, "Zr": {"effective_coordination_number": 4.59, "oxygen_bond_angstrom": 2.036, "share_of_its_oxygens_on_Si": 0.44, "share_of_its_oxygens_on_Hf": 0.5}}, "Si_O_Si_bridges": 43, "oxygens_on_one_Si": 10, "O_O_bonds": 0}, "structure_from_the_learned_potentials": {"cell_angstrom": [10.5, 10.5, 29.0], "elements": "O O Si Si O O O O O Si O O O Si Si Si O O Si O Si O O Si O Si O Si O O O O O O O Si Si O Si O Si Si Si O O O Si Si O Si O O O O Si O O Si O O O O O O Si O O O O O Si O Hf O O O O Hf Hf Hf O O O O O Hf O Hf O Hf O O O O Hf Hf O O Hf O O O Hf Hf Hf O O O O Hf O O Hf O O Hf Hf O O O O O O O O Hf O Hf O O O O Hf O O O Hf Hf O Hf O O Hf O Zr O Rb Zr O O O O Rb O Zr Rb Rb O O O Zr O", "tags": "010111000101001111101011001110110110000000100001010000011011101101010011221212221111212121112222121211121222112221121122122111121112122122211212111111111111111111", "positions_angstrom": [[4.548, 9.423, 6.163], [9.831, 3.429, 9.269], [1.286, 8.733, 8.772], [0.619, 2.528, 9.722], [6.393, 4.615, 9.812], [3.02, 0.334, 9.725], [8.358, 1.677, 8.334], [8.595, 7.397, 7.627], [8.01, 4.345, 7.439], [5.188, 5.83, 9.891], [7.079, 8.586, 5.674], [0.552, 1.236, 10.704], [4.397, 6.359, 8.55], [4.321, 5.8, 7.054], [8.776, 10.481, 13.794], [3.998, 0.642, 12.375], [8.922, 8.557, 10.035], [8.994, 6.074, 14.27], [9.326, 5.878, 12.7], [0.946, 1.65, 8.316], [9.382, 7.342, 9.037], [2.76, 8.645, 8.085], [5.851, 1.187, 9.519], [4.081, 5.417, 12.769], [8.089, 6.135, 5.448], [7.242, 4.876, 6.094], [9.348, 9.998, 12.276], [4.216, 1.425, 9.608], [4.856, 9.791, 12.242], [6.336, 0.711, 5.192], [6.349, 6.917, 10.307], [4.278, 5.374, 11.115], [6.229, 2.314, 7.231], [7.517, 8.105, 12.313], [1.333, 2.794, 13.279], [0.662, 1.818, 6.705], [0.393, 9.435, 6.098], [3.767, 2.085, 8.165], [6.037, 2.273, 5.633], [2.039, 2.406, 6.129], [8.977, 3.139, 7.903], [6.831, 1.205, 8.232], [1.77, 0.173, 10.785], [0.237, 0.528, 5.799], [6.647, 10.227, 7.611], [4.456, 2.57, 5.492], [3.451, 2.866, 6.748], [8.935, 8.558, 11.664], [1.895, 8.942, 5.656], [1.359, 4.026, 12.268], [9.952, 2.892, 6.62], [6.951, 3.549, 5.122], [3.434, 4.455, 7.03], [9.718, 8.455, 5.504], [8.378, 7.651, 6.04], [4.232, 1.843, 11.21], [1.516, 3.561, 10.647], [3.227, 8.516, 6.511], [9.903, 7.308, 12.136], [10.387, 4.728, 12.388], [2.405, 0.173, 12.269], [3.613, 6.975, 6.183], [0.025, 3.376, 16.518], [2.424, 5.184, 12.759], [6.135, 9.835, 6.113], [8.848, 5.962, 9.691], [0.512, 7.299, 8.949], [7.928, 5.325, 11.977], [0.296, 9.447, 7.711], [5.799, 5.492, 6.488], [7.468, 5.706, 10.464], [1.233, 9.241, 10.299], [1.45, 0.27, 22.348], [5.284, 9.024, 21.869], [6.671, 7.976, 15.263], [0.081, 0.274, 23.821], [9.778, 5.472, 18.296], [9.286, 2.019, 23.449], [1.449, 7.27, 22.347], [9.286, 9.018, 23.451], [9.436, 7.243, 20.01], [9.317, 9.22, 14.701], [4.291, 0.502, 19.456], [1.85, 8.914, 18.186], [5.33, 7.273, 23.827], [5.694, 7.312, 18.66], [8.141, 0.27, 23.877], [3.092, 5.532, 19.745], [2.561, 2.02, 22.065], [8.429, 5.487, 19.803], [2.647, 2.95, 15.693], [4.514, 5.71, 18.191], [0.082, 7.273, 23.822], [8.141, 3.77, 23.876], [4.034, 9.018, 23.452], [6.698, 7.27, 22.354], [5.562, 3.768, 16.425], [0.034, 5.526, 21.864], [4.44, 2.649, 15.19], [7.809, 2.02, 22.065], [9.882, 9.356, 18.736], [6.957, 7.292, 20.257], [5.801, 4.019, 18.337], [1.449, 3.77, 22.348], [3.136, 9.026, 19.685], [8.141, 7.269, 23.878], [5.33, 0.272, 23.826], [7.81, 5.521, 22.064], [1.812, 0.216, 20.195], [3.016, 2.032, 19.914], [7.812, 9.019, 22.065], [5.33, 3.772, 23.828], [4.033, 5.519, 23.454], [10.234, 7.512, 16.676], [1.765, 3.811, 20.261], [4.034, 2.019, 23.454], [0.747, 0.271, 18.171], [4.544, 8.886, 18.114], [0.035, 9.024, 21.865], [5.283, 5.525, 21.87], [1.765, 7.28, 20.212], [0.081, 3.771, 23.82], [2.889, 3.771, 23.876], [1.752, 5.518, 18.277], [6.784, 2.076, 18.335], [8.187, 2.105, 19.788], [4.216, 7.301, 20.066], [6.699, 0.269, 22.354], [0.958, 0.455, 16.219], [6.974, 3.848, 20.202], [9.45, 3.723, 19.959], [2.889, 0.27, 23.876], [0.383, 7.283, 18.546], [0.034, 2.025, 21.863], [2.563, 9.02, 22.061], [7.403, 0.255, 20.253], [9.286, 5.52, 23.45], [6.698, 3.77, 22.354], [5.283, 2.025, 21.87], [0.411, 3.744, 18.478], [1.856, 2.085, 18.34], [2.888, 7.27, 23.875], [8.298, 8.95, 19.826], [2.561, 5.52, 22.063], [8.637, 7.615, 15.528], [9.754, 1.617, 18.637], [7.056, 2.354, 11.885], [6.006, 8.588, 13.431], [9.47, 1.361, 14.249], [4.586, 6.886, 13.291], [4.681, 4.198, 13.672], [4.312, 1.294, 13.768], [1.531, 8.855, 14.341], [7.165, 10.424, 13.745], [0.813, 2.168, 15.182], [3.06, 5.821, 15.851], [8.064, 3.64, 15.395], [4.202, 3.619, 19.524], [7.08, 5.65, 18.241], [5.028, 1.008, 16.445], [5.699, 0.19, 18.006], [7.096, 8.938, 18.197]]}, "structure_after_r2SCAN": {"cell_angstrom": [10.5, 10.5, 29.0], "elements": "O O Si Si O O O O O Si O O O Si Si Si O O Si O Si O O Si O Si O Si O O O O O O O Si Si O Si O Si Si Si O O O Si Si O Si O O O O Si O O Si O O O O O O Si O O O O O Si O Hf O O O O Hf Hf Hf O O O O O Hf O Hf O Hf O O O O Hf Hf O O Hf O O O Hf Hf Hf O O O O Hf O O Hf O O Hf Hf O O O O O O O O Hf O Hf O O O O Hf O O O Hf Hf O Hf O O Hf O Zr O Rb Zr O O O O Rb O Zr Rb Rb O O O Zr O", "tags": "010111000101001111101011001110110110000000100001010000011011101101010011221212221111212121112222121211121222112221121122122111121112122122211212111111111111111111", "positions_angstrom": [[4.548, 9.423, 6.163], [9.837, 3.458, 9.25], [1.286, 8.733, 8.772], [0.639, 2.573, 9.69], [6.42, 4.725, 9.931], [3.056, 0.328, 9.744], [8.358, 1.677, 8.334], [8.595, 7.397, 7.627], [8.01, 4.345, 7.439], [5.189, 5.908, 9.895], [7.079, 8.586, 5.674], [0.58, 1.307, 10.686], [4.397, 6.359, 8.55], [4.321, 5.8, 7.054], [8.588, 10.914, 13.55], [3.868, 0.868, 12.422], [8.88, 8.792, 9.807], [9.551, 6.303, 14.09], [9.472, 6.292, 12.466], [0.946, 1.65, 8.316], [9.384, 7.449, 9.018], [2.76, 8.645, 8.085], [5.844, 1.212, 9.522], [4.04, 5.604, 12.742], [8.089, 6.135, 5.448], [7.242, 4.876, 6.094], [8.864, 10.551, 11.895], [4.215, 1.452, 9.616], [4.791, 10.061, 12.361], [6.336, 0.711, 5.192], [6.3, 7.054, 10.235], [4.25, 5.518, 11.106], [6.229, 2.314, 7.231], [7.317, 8.47, 12.0], [0.758, 3.253, 13.107], [0.662, 1.818, 6.705], [0.393, 9.435, 6.098], [3.767, 2.085, 8.165], [6.037, 2.273, 5.633], [2.039, 2.406, 6.129], [8.977, 3.139, 7.903], [6.831, 1.205, 8.232], [1.768, 0.215, 10.769], [0.237, 0.528, 5.799], [6.647, 10.227, 7.611], [4.456, 2.57, 5.492], [3.451, 2.866, 6.748], [8.726, 9.003, 11.416], [1.895, 8.942, 5.656], [1.262, 4.323, 12.031], [9.952, 2.892, 6.62], [6.951, 3.549, 5.122], [3.434, 4.455, 7.03], [9.718, 8.455, 5.504], [8.378, 7.651, 6.04], [4.161, 1.975, 11.179], [1.582, 3.64, 10.522], [3.227, 8.516, 6.511], [9.734, 7.863, 12.041], [10.532, 5.365, 11.718], [2.326, 0.291, 12.269], [3.613, 6.975, 6.183], [-0.701, 4.161, 16.351], [2.41, 5.303, 12.714], [6.135, 9.835, 6.113], [8.822, 6.123, 9.743], [0.512, 7.299, 8.949], [7.942, 5.708, 12.06], [0.296, 9.447, 7.711], [5.799, 5.492, 6.488], [7.448, 5.899, 10.514], [1.212, 9.293, 10.276], [0.592, 1.077, 22.256], [4.426, 9.831, 21.777], [7.03, 7.908, 14.948], [-0.777, 1.081, 23.729], [8.929, 6.376, 18.111], [8.429, 2.826, 23.357], [0.591, 8.077, 22.255], [8.429, 9.825, 23.359], [8.609, 8.023, 19.952], [9.604, 9.819, 14.277], [3.418, 1.28, 19.446], [1.079, 9.785, 18.169], [4.472, 8.08, 23.735], [4.849, 8.075, 18.611], [7.283, 1.076, 23.785], [2.278, 6.303, 19.682], [1.703, 2.827, 21.973], [7.6, 6.294, 19.675], [2.014, 3.38, 15.461], [3.654, 6.497, 18.102], [-0.776, 8.08, 23.73], [7.283, 4.577, 23.784], [3.176, 9.825, 23.36], [5.84, 8.077, 22.261], [4.693, 4.449, 16.415], [-0.824, 6.333, 21.772], [3.866, 3.102, 15.157], [6.951, 2.827, 21.973], [9.045, 9.984, 18.498], [6.133, 8.1, 20.173], [4.949, 4.804, 18.293], [0.591, 4.577, 22.256], [2.354, 9.862, 19.652], [7.283, 8.076, 23.786], [4.472, 1.079, 23.734], [6.952, 6.328, 21.972], [0.933, 1.04, 20.13], [2.124, 2.842, 19.838], [6.954, 9.826, 21.973], [4.472, 4.579, 23.736], [3.175, 6.326, 23.362], [10.246, 8.099, 16.478], [0.919, 4.609, 20.189], [3.176, 2.826, 23.362], [-0.129, 1.058, 18.143], [3.729, 9.682, 18.064], [-0.823, 9.831, 21.773], [4.425, 6.332, 21.778], [0.933, 8.057, 20.116], [-0.777, 4.578, 23.728], [2.031, 4.578, 23.784], [0.948, 6.227, 18.216], [5.934, 2.884, 18.323], [7.352, 2.905, 19.739], [3.387, 8.09, 20.001], [5.841, 1.076, 22.262], [0.124, 1.255, 16.217], [6.157, 4.664, 20.141], [8.631, 4.526, 19.695], [2.031, 1.076, 23.784], [-0.371, 8.105, 18.495], [-0.824, 2.832, 21.771], [1.705, 9.827, 21.969], [6.493, 1.024, 20.129], [8.428, 6.327, 23.358], [5.84, 4.577, 22.261], [4.425, 2.832, 21.778], [-0.368, 4.635, 18.289], [0.966, 2.907, 18.266], [2.03, 8.077, 23.783], [7.495, 9.713, 19.739], [1.704, 6.327, 21.971], [9.028, 8.099, 14.985], [8.809, 2.209, 18.615], [6.769, 2.682, 12.088], [5.975, 8.758, 13.351], [8.963, 1.934, 13.925], [4.567, 7.065, 13.246], [4.668, 4.388, 13.614], [3.978, 1.633, 13.803], [2.218, 10.139, 15.46], [7.02, 10.516, 13.847], [0.058, 2.851, 15.033], [1.86, 6.214, 15.589], [7.093, 5.061, 15.232], [3.359, 4.406, 19.474], [6.21, 6.421, 18.181], [4.382, 1.598, 16.456], [4.989, 0.95, 18.146], [6.233, 9.713, 18.158]]}, "run_times": ["melt and quench of 2 cells with the learned potential PET-MAD, 64 runs (162 atoms): 2,123 to 4,220 s each on 4 vCPUs (AMD EPYC, Intel Xeon).", "r²SCAN relaxation, 127 runs (162 atoms): 100 to 1,238 s each on 16 vCPUs (AMD EPYC, Intel Xeon).", "HSE06 single point, 4 runs (162 atoms): 411 to 592 s each on 16 vCPUs (AMD EPYC)."]}